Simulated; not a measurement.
{"formula": "Ca3Zn8Al", "space_group": "R3m", "property": "optical response and colour of a metal", "method": {"name": "r²SCAN", "program": "dft", "known_error": "In our tests on 21 metals, its reflectance near 633 nm missed the measured one by 4 percentage points in the median, but by 19 to 28 in copper, TiN and AuAl₂, and in an earlier test by 38 in VN."}, "notes": ["The spectrum is that of independent particles, without local fields or spin–orbit coupling. The free electrons' damping isn't calculated, but taken as 0.1 eV. The transitions between bands are smeared by 0.1 eV, and their lifetimes, which would smooth peaks and dips, are left out.", "A reflectance is a flat surface's at normal incidence, and the colour is that of its mirror reflection in daylight. They and ε are means over polarisations. The film is free-standing and has that mean ε, and the sunlight is AM1.5G. The sphere is far smaller than the wavelength, and a value for a range is a mean over photon energy. The dip is the lowest clear local minimum from 390 to 750 nm, and its place is only rough.", "The lowest plasmon is taken as the first energy at which ε₁ rises through zero with an ε₂ under 2, or under 5 if that zero is sharp. The strongest peak of energy loss can lie far higher. Over 8 eV ε₁ often grazes zero, so the plasmon can be many eV wide, and another zero could have counted. Its energy hasn't been tested against measurement."], "structure": {"cell": {"a": 5.405, "c": 26.216}, "sites": [["Ca", "3a", 0, 0, 0], ["Ca", "3a", 0, 0, 0.1258], ["Ca", "3a", 0, 0, 0.5057], ["Zn", "3a", 0, 0, 0.3141], ["Zn", "3a", 0, 0, 0.8148], ["Zn", "9b", 0.1657, 0.8343, 0.8984], ["Zn", "9b", 0.1671, 0.8329, 0.3956], ["Al", "3a", 0, 0, 0.6319]], "relaxed_in": "r²SCAN", "starting_structure": "a calculated one from the Alexandria database"}, "values": {"unscreened_plasma_energy_of_free_electrons_eV": 4.5, "polarisation_of_plasmon_and_onset": "none, as they are those of the mean ε", "lowest_plasmon_eV": 11.94, "interband_onset_eV": null, "reflectance_percent": {"450 nm": 80, "550 nm": 80, "633 nm": 77, "650 nm": 76}, "permittivity_at_633_nm": {"ε1": -24, "ε2": 27}, "dip_in_reflectance": {"wavelength_nm": 720, "reflectance_percent": 74}, "interband_ε2": {"0.5 eV": 151, "0.75 eV": 85, "1 eV": 53, "1.25 eV": 41, "1.5 eV": 36, "2 eV": 24, "3 eV": 5.6, "5 eV": 3.7}, "plasmonic_quality_−ε1/ε2_at_633_nm": 0.92, "colour_CIELAB": {"L*": 91, "a*": -1, "b*": 0, "C*": 1}, "sunlight_absorbed_by_an_opaque_piece_percent": 22, "daylight_through_a_10_nm_film_percent": 18, "width_of_hyperbolic_range_eV": 0.0, "absorption_of_a_small_sphere_in_water_um2_per_um3": {"400 to 700 nm": 10, "700 to 1350 nm": 2.9}, "mean_interband_ε2_from_800_to_2500_nm": 67}, "ground_state": {"method": "r²SCAN", "program": "dft", "energy_above_hull_meV_per_atom": 105, "magnetic_order": "none"}, "notes_on_the_results": {"notes": ["With the transitions between bands, the lowest plasmon lies at 11.94 eV, where the mean ε₁ rises through zero and ε₂, with the free electrons' part, is 0.47.", "The mean ε₂ of the transitions between bands is already over 1 at 0.3 eV, the lowest energy that is looked at, so no onset is given. A clear window, in which it stays under 1 just above the plasmon, is looked for only where the plasmon lies under 5 eV.", "At 633 nm, depending on the polarisation, it reflects 78% across c and 75% along c, a contrast of 3 points.", "The absorption of a small sphere of it in water has no strong, clear peak between 0.5 and 5 eV, but rises to 145 μm² per μm³ by 5 eV. The sphere's plasmon needs ε₁ near −3.5 and a small ε₂."]}, "run_times": {"this_property": ["r²SCAN single point with independent-particle optics (12 atoms, 256 k-points, 150 bands, k·p interpolation between the k-points): 3.4 min on 4 vCPUs (Intel Xeon)."]}}